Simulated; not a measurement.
{"formula": "AgAl(SeO4)2", "space_group": "C2/m", "property": "phonon spectrum", "method": {"name": "harmonic phonons by finite displacements in r²SCAN", "program": "Our DFT code for the forces and phonopy 4.13 for the interpolation, with our own scripts for the force constants and sums", "known_error": "In our tests of r²SCAN, 11 of 136 crystals with a measured structure had an imaginary mode, and in 7 crystals whose lowest mode was at 20i to 73i cm⁻¹, VASP's lay within 9 cm⁻¹ of it."}, "notes": ["The force constants are from frozen waves at 9 distinct wavevectors, on a superlattice that is at least 10 Å across.", "The LO–TO splitting is from Born charges and ε∞ found by perturbation theory in our DFT code with r²SCAN.", "The optical frequencies at Γ are without the shift of the longitudinal modes.", "The zone's boundary is listed only where a wave doubles the cell.", "The dispersion's lines are in the reciprocal axes of the conventional cell, and run from Γ up to the wave that doubles the primitive cell. A point with * is interpolated, which is least sure for the lowest branches, and can make a real mode imaginary. At ζ = 0 the longitudinal modes have their shift for that direction.", "A negative frequency is an imaginary one.", "Wavevectors q are in the reciprocal axes of the conventional cell.", "The remaining notes are on the crystal's structure and ground state.", "r²SCAN puts Cu's and Ag's filled d levels too high, so such a compound's gap is typically 0.8 to 1.5 eV too narrow, and can close."], "caution": "Some of these results are doubtful; see the notes after them.", "structure": {"cell": {"a": 8.101, "b": 5.314, "c": 7.237, "beta": 87.74}, "sites": [["Ag", "2a", 0, 0, 0], ["Al", "2c", 0, 0, 0.5], ["Se", "4i", 0.3627, 0, 0.2863], ["O", "4i", 0.2276, 0, 0.4617], ["O", "4i", 0.2903, 0, 0.0822], ["O", "8j", 0.0172, 0.2488, 0.6905]], "relaxed_in": "r²SCAN", "starting_structure": "a calculated one, made by putting other elements into a structure from the Materials Project or the Crystallography Open Database and relaxing it with the learned potential PET-OMat"}, "values": {"has_imaginary_modes": true, "most_imaginary_frequency_cm-1": -20, "most_imaginary_at": "q = (1/2, 0, 1/4)", "highest_frequency_cm-1": 987, "optical_frequencies_at_gamma_cm-1": [48, 73, 75, 108, 128, 136, 152, 159, 215, 216, 253, 296, 304, 325, 340, 366, 377, 390, 391, 408, 418, 460, 491, 521, 542, 788, 808, 835, 850, 903, 911, 930, 971], "highest_longitudinal_frequency_at_gamma_cm-1": 987, "frequencies_at_zone_boundary_cm-1": {"q = (1, 0, 0)": [-16, 40, 40, 87, 109, 114, 121, 131, 139, 171, 183, 233, 236, 262, 273, 311, 318, 321, 342, 354, 369, 383, 429, 443, 467, 487, 503, 595, 791, 816, 863, 870, 912, 929, 951, 962], "q = (1, 0, 1/2)": [9, 62, 73, 83, 93, 102, 117, 138, 141, 163, 191, 234, 239, 256, 269, 306, 318, 326, 343, 352, 364, 392, 429, 441, 462, 494, 498, 595, 792, 815, 865, 867, 914, 934, 946, 960], "q = (0, 0, 1/2)": [18, 30, 55, 58, 64, 71, 100, 129, 136, 153, 166, 209, 226, 246, 296, 307, 329, 342, 368, 381, 390, 394, 407, 418, 455, 506, 521, 592, 789, 808, 836, 852, 902, 914, 972, 983], "q = (1/2, 1/2, 0)": [47, 49, 75, 95, 102, 105, 124, 143, 159, 198, 236, 239, 250, 256, 266, 282, 301, 311, 350, 381, 383, 403, 411, 443, 473, 488, 490, 571, 816, 836, 849, 864, 910, 935, 944, 958], "q = (1/2, 1/2, 1/2)": [52, 57, 68, 89, 96, 115, 141, 143, 152, 196, 224, 238, 255, 256, 267, 286, 302, 316, 348, 377, 381, 404, 410, 437, 477, 483, 496, 571, 817, 834, 856, 859, 909, 928, 945, 962]}, "dispersion_cm-1": {"(ζ, 0, 0)": {"ζ = 0": [0, 0, 0, 48, 75, 78, 108, 128, 136, 152, 159, 215, 220, 253, 296, 304, 335, 356, 366, 377, 391, 408, 408, 418, 460, 515, 521, 558, 788, 808, 835, 875, 903, 930, 968, 971], "ζ = 1/2*": [35, 36, 51, 76, 82, 92, 107, 132, 137, 163, 178, 224, 226, 261, 271, 304, 328, 335, 357, 368, 381, 407, 425, 431, 464, 470, 521, 583, 790, 813, 856, 870, 905, 929, 956, 969], "ζ = 1": [-16, 40, 40, 87, 109, 114, 121, 131, 139, 171, 183, 233, 236, 262, 273, 311, 318, 321, 342, 354, 369, 383, 429, 443, 467, 487, 503, 595, 791, 816, 863, 870, 912, 929, 951, 962]}, "(0, ζ, 0)": {"ζ = 0": [0, 0, 0, 60, 73, 75, 108, 128, 137, 152, 159, 216, 217, 253, 296, 325, 340, 366, 377, 387, 389, 407, 408, 418, 473, 491, 521, 542, 788, 835, 850, 903, 910, 911, 930, 971], "ζ = 1/2*": [49, 50, 77, 92, 105, 112, 135, 150, 161, 193, 209, 235, 245, 265, 271, 282, 309, 315, 362, 370, 385, 386, 423, 443, 472, 478, 512, 558, 825, 828, 848, 877, 905, 938, 939, 957], "ζ = 1": [-16, 40, 40, 87, 109, 114, 121, 131, 139, 171, 183, 233, 236, 262, 273, 311, 318, 321, 342, 354, 369, 383, 429, 443, 467, 487, 503, 595, 791, 816, 863, 870, 912, 929, 951, 962]}, "(0, 0, ζ)": {"ζ = 0": [0, 0, 0, 48, 73, 75, 122, 128, 136, 152, 159, 215, 216, 253, 296, 304, 328, 345, 366, 377, 391, 394, 408, 418, 460, 505, 521, 592, 788, 808, 835, 853, 903, 914, 971, 983], "ζ = 1/4*": [18, 29, 33, 44, 68, 78, 112, 130, 134, 153, 161, 214, 220, 250, 295, 306, 328, 344, 367, 379, 390, 394, 408, 418, 458, 505, 521, 592, 789, 808, 835, 852, 903, 914, 971, 983], "ζ = 1/2": [18, 30, 55, 58, 64, 71, 100, 129, 136, 153, 166, 209, 226, 246, 296, 307, 329, 342, 368, 381, 390, 394, 407, 418, 455, 506, 521, 592, 789, 808, 836, 852, 902, 914, 972, 983]}}, "density_of_states": {"bin_width_cm-1": 50, "percent_of_modes": [4, 9, 9, 7, 6, 7, 8, 9, 7, 5, 3, 3, 0, 0, 0, 1, 6, 4, 7, 4], "percent_imaginary": 0.1}, "mean_frequency_cm-1": null, "zero_point_energy_meV_per_atom": null, "vibrational_entropy_J_per_K_mol_atoms": null, "isochoric_heat_capacity_J_per_K_mol_atoms": null}, "ground_state": {"method": "r²SCAN", "program": "our DFT code", "energy_above_hull_meV_per_atom": 0, "magnetic_order": "none"}, "notes_on_the_results": {"notes": ["There are imaginary modes at 2 of the 9 wavevectors that were calculated. The lowest calculated mode is 20i cm⁻¹ at q = (1/2, 0, 1/4). It has 55% of its kinetic energy on O and 38% on Ag. O moves furthest. So the crystal would probably distort at 0 K, unless zero-point motion prevents it. Heat can make such a structure stable, which harmonic phonons can't show.", "The sums over the modes don't count as values, since they need every mode to be real. With every imaginary mode, which is 0.1% of all, taken as a real one of the same size, the sums over the zone give a mean frequency of 407 cm⁻¹, a zero-point energy of 75.7 meV per atom, and at 298 K an entropy of 20.7 and a heat capacity of 17.9 J/(K·mol of atoms). The lowest gap in the spectrum runs from 595 to 788 cm⁻¹."]}, "run_times": {"this_property": ["Our DFT code, r²SCAN single point, 27 runs (12 atoms, 160 k-points): 24 to 49 s each on 4 vCPUs (Intel Xeon), summing to 20 min.", "Our DFT code, r²SCAN single point, 115 runs: from 9 s (24 atoms, 80 k-points) to 75 s (48 atoms, 40 k-points) on 16 vCPUs, summing to 58 min.", "Our DFT code, r²SCAN DFPT permittivity and Born charges with their ground state (12 atoms, 96 k-points, further k-points of its own for the field's response): 25 s on 16 vCPUs (AMD EPYC).", "phonopy, phonon spectrum and thermal properties from given force constants (12 atoms): 5 s on 4 vCPUs (AMD EPYC).", "phonopy, phonon density of states from given force constants (12 atoms): 3 s on 4 vCPUs (AMD EPYC).", "phonopy, phonon dispersion from given force constants (12 atoms): 2 s on 4 vCPUs (AMD EPYC).", "Together these used 17 vCPU-hours."]}}